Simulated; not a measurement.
{"fragment": "CCHCHCHCCHC", "formula": "C7H4", "face": "Rh(211)", "about": "Part of a network of reactions for the thermal atomic layer deposition of Rh on itself. The slab was cut from the crystal at rev-vdW-DF2's lattice (a = 3.811 Å), and is 8.4 Å thick, with its lowest 50% of atoms held. It has (111) terraces three atoms wide, between (100) steps. In rev-vdW-DF2's tests of this slab with Cl, CO and an adatom, a finer k-mesh than the energies' moved an energy of adsorption by up to 0.02 eV (1.3%), a wider cell (where the site was the same) by 0.006 eV (0.4%), and more held layers by 0.03 eV (1.7%), where the percentages are of those energies' mean size. The clean slab has no moment in rev-vdW-DF2, but r²SCAN+rVV10 has a magnetic state that is 2 meV an atom lower, which isn't used.", "method": "Plane-wave PAW DFT. rev-vdW-DF2 made the structures and vibrations, from starts that learned potentials proposed, and r²SCAN+rVV10, optB88-vdW and RPBE are single points on those structures. optB88-vdW is close kin to rev-vdW-DF2, so their agreement shows little, and RPBE has no dispersion, so it binds large fragments too weakly. A star marks what is adsorbed. Each fragment is alone in its cell on a clean face, where a film that grows is crowded and rough. Energies are electronic, with no zero-point energy unless they say so. The slab is Rh72, with its lowest 36 atoms held, in a cell of 1.07 nm² by 25 Å, with a dipole correction. Its k-mesh is 2×2 shifted for structures and 3×3 for energies, which are extrapolated from a Gaussian smearing of 0.2 eV. Each energy had a search for lower electronic states. rev-vdW-DF2's also tested for a magnet, and the other methods have spin only where it found one. Free molecules and solids were relaxed in rev-vdW-DF2 too, in cells and meshes of their own, and each method has one cutoff for them and the slab. Atoms count as bonded within 1.22 times the sum of their covalent radii plus 0.1 Å, and hollows of different stacking aren't told apart. Wavenumbers are with the slab held still, so by the reduced mass the stretch of a bond to one of its atoms is too low, by up to about half where that atom is much the lighter.", "search": "The learned potential PET-MAD relaxed 112 starts, which were made by docking it at random sites. It then tried 96 changes to the lowest. Another learned potential relaxed 144 more starts. DFT relaxed 6 of the proposed structures. Its state came from none of those searches' starts, but from a second search or a saddle's descent.", "known_errors": ["Against 9 binding energies of H, O and small molecules on Ru, Rh and Ir, derived from measurements, the mean absolute error was 0.33 eV (29% of the mean size) in rev-vdW-DF2, 0.49 (43%) in r²SCAN+rVV10, 0.33 (29%) in optB88-vdW and 0.29 (25%) in RPBE. In rev-vdW-DF2, all of them were too strong. RPBE's error is mostly that of NH₃ and two alkanes, which it binds too weakly or not at all. In rev-vdW-DF2, 7 differences between them of over 0.2 eV (0.61 on average) were 25% off, and 100% had the right sign. So rev-vdW-DF2 missed our pass mark (0.2 eV and 25%, with differences under 50% off and 85% right in sign). Trends between faces are barely tested. No measured case had a halogen, a precursor or a large ligand, or was on Mo or a compound.", "A random 75 early fragments were searched again, about three times as hard and from another seed. In rev-vdW-DF2 that found a state over 0.1 eV lower (3% of a mean formation energy) in 6 of them, by at most 0.8 eV. The larger ones among them had had about 50 to 65 starts on PET-MAD, where later ones have 112."], "first_starts_that_became_something_else_on_PET-MAD": {"cyclo[C(CHC)CCHCHCH]*": 4, "cyclo[CCCHCCHCHCH]*": 3, "cyclo[CCH(CHC)CHCCH]*": 2, "CCHCHCCCHC* + H*": 1, "others": 6}, "formation_energy_eV": {"reaction": "7 CH4(g) → CCHCHCHCCHC* + 12 H2(g)", "rev-vdW-DF2": 6.34, "r²SCAN+rVV10": 7.0, "optB88-vdW": 6.59, "RPBE": 9.05, "range": "2.71 eV, 37% of their mean size (0.66 eV without RPBE)", "signs": "agree"}, "in_rev-vdW-DF2": {"bonded": "C to 3 Rh (×3); C to 1 Rh (×3); C to 2 Rh", "bonds_to_the_slab_Å": {"C1–Rh(s)": [1.99, 2.0, 2.0], "C2–Rh(s)": [2.26], "C4–Rh(s)": [2.08, 2.22, 2.48], "C5–Rh(s)": [2.12], "C7–Rh(s)": [2.52, 2.54], "C9–Rh(s)": [2.24], "C11–Rh(s)": [1.98, 1.98, 2.02]}, "own_bonds_Å": {"C1–C2": 1.45, "C2–C4": 1.46, "C4–C5": 1.44, "C5–C7": 1.44, "C7–C9": 1.43, "C9–C11": 1.44}, "bader_charge_e": -0.87, "bader_charges_e": {"C1": -0.33, "C2": -0.07, "C4": -0.18, "C5": -0.08, "C7": -0.07, "C9": -0.07, "C11": -0.31}, "work_function_eV": {"clean": 5.15, "with_it": 4.44}, "d_band_centre_of_the_bonded_atoms_when_clean_eV": -1.78, "largest_move_of_a_slab_atom_Å": 0.44, "wavenumbers_cm-1": "159 216 269 300 322 381 396 417 444 474 498 528 537 588 747 760 778 815 885 945 1033 1084 1102 1138 1162 1252 1321 1378 1388 2960 3011 3028 3074", "poses_and_their_eV_above_it_on_the_structures_mesh": [["C to 3 Rh (×3); C to 1 Rh (×3); C to 2 Rh", 0.0], ["C to 3 Rh (×2); C to 1 Rh (×3); C to 2 Rh", 0.07], ["C to 3 Rh (×2); C to 1 Rh (×3); C to 2 Rh (×2)", 0.1], ["C to 3 Rh (×2); C to 1 Rh; C to 2 Rh", 0.25], ["C to 4 Rh; C to 1 Rh (×4); C to 3 Rh (×2)", 0.43]], "structure_Å": "C1 0.00 0.00 0.20; C2 -1.00 -0.59 1.08; H3 -0.71 -0.94 2.08; C4 -2.35 -0.07 0.86; C5 -3.37 -0.15 1.87; H6 -3.22 -0.83 2.71; C7 -4.49 0.75 1.96; H8 -5.15 0.60 2.82; C9 -4.58 1.99 1.26; H10 -5.08 2.83 1.75; C11 -3.69 2.29 0.16; Rh(s) -0.60 -0.79 -1.54; Rh(s) 1.84 0.05 -0.58; Rh(s) -0.22 1.81 -0.62; Rh(s) -1.91 -2.38 0.06; Rh(s) -2.69 0.92 -0.94; Rh(s) -4.24 -0.99 0.13; Rh(s) -6.17 0.94 0.10; Rh(s) -4.81 2.66 -1.43; Rh(s) -2.36 3.56 -0.57"}, "run_times": ["a search for a fragment's poses with the learned potential PET-MAD (83 atoms): 705 s on 16 vCPUs (Intel Xeon).", "relaxations with a learned potential, and not DFT (83 atoms): 26 s on one shared H100.", "rev-vdW-DF2 relaxation of a slab, 7 runs (72 to 83 atoms): 34 to 530 s each on 16 vCPUs (AMD EPYC, Intel Xeon).", "rev-vdW-DF2 single point on a slab, with a search for lower electronic states, 4 runs (72 to 83 atoms): 25 to 515 s each on 16 vCPUs (AMD EPYC, Intel Xeon).", "r²SCAN+rVV10 single point on a slab, with a search for lower electronic states, 2 runs (72 to 83 atoms): 122 to 501 s each on 16 vCPUs (AMD EPYC, Intel Xeon).", "optB88-vdW single point on a slab, with a search for lower electronic states, 2 runs (72 to 83 atoms): 38 to 78 s each on 16 vCPUs (AMD EPYC, Intel Xeon).", "RPBE single point on a slab, with a search for lower electronic states, 2 runs (72 to 83 atoms): 29 to 69 s each on 16 vCPUs (AMD EPYC, Intel Xeon).", "rev-vdW-DF2 force constants of an adsorbate by finite differences in the DFT code, 2 runs (83 atoms): 557 to 3,378 s each on 16 vCPUs (AMD EPYC, Intel Xeon)."]}